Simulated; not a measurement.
{"formula": "LiErSe2", "space_group": "R-3m", "property": "lattice thermal conductivity", "of": {"temperature_K": 300}, "method": {"name": "the phonons' Boltzmann equation with three-phonon, four-phonon and isotope scattering, and wave-like tunnelling between branches, on forces from r²SCAN", "program": "Our DFT code, phono3py 4.13 and FourPhonon 1.3, with our own scripts for the force constants", "known_error": "In our tests near 300 K, some in PBEsol, crystals that were too anharmonic for this method or had imaginary modes came out at 0.3 to 4 times the measured value."}, "notes": ["The crystal is taken as perfectly ordered, and any mixing of its elements on one kind of site, as in a solid solution, would usually lower the conductivity, and greatly if their masses differ widely.", "Wavevectors q are in the reciprocal axes of the conventional cell.", "Our tests of these vibrations against measurement had no crystal with a partly filled 4f shell in the core.", "The remaining notes are on the crystal's structure and ground state.", "Er is calculated as trivalent, with its 4f electrons held in the core, so their moment and levels are left out. Its PAW file is pslibrary's, regenerated with an added f projector that was set by agreement with VASP.", "The gap in r²SCAN is usually too narrow, but the 4f levels that are left out, above all Pr's and Tb's, can really lie inside a wide gap, and make the real one narrower still."], "caution": "Some of these results are doubtful; see the notes after them.", "structure": {"cell": {"a": 4.019, "c": 19.422}, "sites": [["Li", "3a", 0, 0, 0], ["Er", "3b", 0, 0, 0.5], ["Se", "6c", 0, 0, 0.2498]], "relaxed_in": "r²SCAN", "starting_structure": "a calculated one from the Materials Project"}, "values": {"conductivity_W_per_m_K": null}, "ground_state": {"method": "r²SCAN", "program": "our DFT code", "energy_above_hull_meV_per_atom": 0, "magnetic_order_without_4f_moments": "none"}, "notes_on_the_results": {"notes": ["The conductivity isn't settled, since at 300 K the calculated widths of its phonons are on average 10.4% of their frequencies, and we trust this perturbation theory only up to 8%. Without four-phonon scattering, whose calculated rates are unsure once they are so high, the mean width would be 3.2%. The fitted force constants give no imaginary phonon.", "The solution itself came to 1.78 W/(m K), as a mean over directions. That and the figures below may be far off, and count as no values. In our tests, crystals that were too anharmonic mostly came out at 0.4 to 0.9 times their measured conductivities, but CuI at 4 times. The force constants were fitted to the forces in 108 randomly displaced supercells, with Born charges found by perturbation theory in our DFT code with r²SCAN.", "By direction, the solution came to 2.25 W/(m K) in the plane of a and b, and 0.85 along c.", "The heat capacity is 1.75 MJ/(m³ K). In displacements as large as classical thermal motion's, the cubic forces are 21% of the harmonic ones. The strongest bonds set that figure, which says little of a loosely held atom. Over all the modes, most of which carry little heat, the phonons' widths are on average 10.4% of their frequencies, and would be 3.2% without four-phonon scattering. Four-phonon collisions make 17% of the scattering of those that carry the heat.", "Half of the heat is carried by phonons below 59 cm⁻¹, and nine tenths below 98, in a spectrum that reaches 318. Half is carried by free paths of over 10 nm, in modes that hold 2.8% of the heat capacity. Half is carried by phonons that are faster than 1.9 km/s, and half by those that live longer than 5.4 ps. These medians follow whichever modes still carry the heat, so more scattering can raise them. Those figures are of the mean over directions. In the worst one, half of the heat is carried by modes that hold 0.25% of the heat capacity, and the carriers' velocities have a median component that way of 1.6 km/s, and their lifetimes a median of 9.5 ps. In the best, those are 1.9%, 1.5 km/s and 5.3 ps.", "By frequency, in steps of 20 cm⁻¹ from zero, the shares of the heat are 9, 19, 24, 24, 14, 1, 3 and 2%, with 4% above 160. By branch, counted from the lowest at each wavevector, the first 6 carry 12, 43, 37, 1, 1 and 1%, and the other 6 together 5%.", "These are the 8 modes with the largest shares of the heat on this mesh of 3,249 wavevectors, each with its number of equivalent wavevectors, its frequency, speed and lifetime, and their joint share: branch 3 at q = (1/19, 0, 0), ×6, 21 cm⁻¹, 4.1 km/s, 29 ps, 4.1%; branch 2 at q = (1/19, 0, 1/3), ×6, 17 cm⁻¹, 2.2 km/s, 58 ps, 2.3%; branch 3 at q = (0, 0, 1/3), ×2, 19 cm⁻¹, 3.3 km/s, 45 ps, 1.8%; branch 2 at q = (0, 1/19, 1/3), ×6, 17 cm⁻¹, 2.3 km/s, 34 ps, 1.5%; branch 2 at q = (2/19, 0, 1/3), ×6, 27 cm⁻¹, 2.2 km/s, 45 ps, 1.3%; branch 2 at q = (1/19, 0, 0), ×6, 12 cm⁻¹, 2.5 km/s, 26 ps, 1.3%; branch 2 at q = (1/19, 1/19, 2/3), ×12, 32 cm⁻¹, 2.0 km/s, 28 ps, 1.3%; branch 3 at q = (2/19, 1/19, 0), ×12, 53 cm⁻¹, 3.5 km/s, 7.0 ps, 1.0%. The modes nearest Γ also stand for the longer waves that the mesh misses, so their shares, and those of the lowest frequencies, depend on the mesh. The four-phonon rates are sampled at random, so the lifetime and share of a mode that is scattered mostly that way can be far off.", "It would be 27% higher without four-phonon scattering, 1% higher with one isotope of each element, and 1% higher by relaxation times. Tunnelling between modes gives 9% of it, or 0.15 W/(m K), which is left out of the shares of the heat above. Our own correction for the longest sound waves, which phono3py's mesh samples poorly, gives 6% of the conductivity. In grains of 100 nm, whose walls scatter every phonon, it is 1.51 W/(m K), or 85% as much. Of the heat in those grains, tunnelling aside, half is carried below 62 cm⁻¹ and nine tenths below 107, and the lowest three branches carry 90%. With the bulk crystal's tunnelling, the conductivity within such a grain is 1.93 W/(m K) along a, 1.93 along b and 0.66 along c. Tunnelling isn't calculated again for the mean values without four-phonon scattering, with one isotope of each element and in grains, but is held at 0.15 W/(m K).", "By the fitted force constants, the lowest optical mode at Γ is 119 cm⁻¹, moving the atoms mostly perpendicular to c, with 47% of its kinetic energy on Er, 39% on Se and 14% on Li; and the lowest mode of the waves that double the cell, at q = (0, 0, 3/2), is 31 cm⁻¹, moving the atoms mostly perpendicular to c, with 58% of its kinetic energy on Er and 42% on Se. Under 40 cm⁻¹ the fit can be off by tens of cm⁻¹, and can hide a weak instability.", "At 300 K its phonons are strongly damped. Heat then also shifts their frequencies, which is left out, and can change the value by a third or more. The 4f levels of Er, which scatter phonons and hold heat in a real crystal, are left out.", "A separate calculation of its harmonic spectrum, by frozen waves, found no imaginary mode at its own wavevectors.", "The remaining notes are on the crystal's structure and ground state.", "Learned potentials relaxed some other structures of this formula and put them higher, and DFT didn't calculate them, so one may still be lower."]}, "run_times": {"this_property": ["Drawing of randomly displaced supercells: 1 s on 4 vCPUs (AMD EPYC).", "Our DFT code, r²SCAN single point, 106 runs: from 9 s (16 atoms, 2×2×2 k-mesh) to 41 s (32 atoms, 12 k-points) on 4 vCPUs (AMD EPYC), summing to 41 min.", "Our DFT code, r²SCAN single point, 6 runs: from 14 s (28 atoms, 18 k-points) to 30 s (32 atoms, 24 k-points) on 16 vCPUs (AMD EPYC), summing to 2.1 min.", "Our DFT code, r²SCAN DFPT permittivity and Born charges with their ground state (4 atoms, 108 k-points, 864-point k-mesh for the field's response in a reduced basis, 1,176-point k-mesh for the sum of the electric susceptibility): 2.8 min on 4 vCPUs (AMD EPYC).", "phono3py and FourPhonon, phonon Boltzmann transport with three-phonon scattering and randomly sampled four-phonon processes, after a fit of force constants to given forces (4 atoms, 3,249 three-phonon q-points): 2.2 min on 16 vCPUs (AMD EPYC).", "Together these used 4.1 vCPU-hours."]}}